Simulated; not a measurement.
{"formula": "Fe2GaSi", "space_group": "P4/mmm", "property": "magnetocrystalline anisotropy and orbital moments", "method": {"name": "r²SCAN with spin–orbit coupling, in the projected form, by second variation, summed by tetrahedra", "program": "dft", "known_error": "On 20 ferromagnetic metals in our tests, given their measured structures and orders, it had the measured easy direction for 16 and the anisotropy constant within a factor of two for 10, but another order can reverse its sign. r²SCAN has no unique form for spins that can tilt. On 60 random magnets with small cells, in the DFT code but with smearing, older PAW data and coarser k-meshes, the spin–orbit part in its multicollinear form, which we trust less, differed from the projected form's by a median of 21%, and had the other sign for 6. In the projected form, second variation came within 10% of self-consistent runs for 56 of the 58 of those that had both."}, "notes": ["The anisotropy is for 0 K, and includes the dipolar energy. We haven't tested the orbital moments against measurements.", "The remaining notes are on the crystal's structure and ground state.", "r²SCAN puts the magnetic metals Cr, Fe and Co too low in energy beside many of their compounds, so one that has been made can seem unstable, most of all where that element is among its competing phases."], "caution": "Some of these results are doubtful; see the notes after them.", "structure": {"cell": {"a": 2.771, "c": 5.665}, "sites": [["Fe", "2g", 0, 0, 0.2667], ["Ga", "1c", 0.5, 0.5, 0], ["Si", "1d", 0.5, 0.5, 0.5]], "relaxed_in": "r²SCAN", "starting_structure": "a calculated one from the Alexandria database"}, "values": {"anisotropy_constant_MJ_per_m3": -0.021, "anisotropy_energy_meV_per_magnetic_atom": -0.0029, "easy_plane_at_right_angles_to": "c", "direction_is_clear_of_the_k_point_error": false, "spin_magnetisation_T": 0.06, "orbital_moments_μB": {"spins along c": {"Fe": 0.008}, "spins along a": {"Fe": 0.009}}}, "ground_state": {"method": "r²SCAN", "program": "dft", "energy_above_hull_meV_per_atom": 141, "magnetic_order": "ferromagnetic", "kind_of_order_is_decided_in_this_method": false}, "notes_on_the_results": {"notes": ["Spin–orbit coupling is added to the collinear state by second variation. In r²SCAN the spin moments within atomic spheres are Fe 0.13 μB.", "The spins come out lying in the plane at right angles to c. Along c they cost 0.0029 meV per magnetic atom more, so K = −0.0211 MJ/m³, to within about 0.0220 from the k-points and how they are summed. K is too near its error, so which direction is easier isn't settled.", "In meV per magnetic atom, the energy along a less that along c is made of −0.0012 from spin–orbit coupling in second variation with smearing, −0.0016 from removing the smearing and +0.0000 from the dipolar fields between the atoms (without a sample's shape). Half the change in each element's spin–orbit energy is Fe −0.0012, Ga +0.0001, Si +0.0000. That splits what two elements cause together equally between them, and would add up to the first part if second order were exact. The shares leave out what removing the smearing adds, so they are at best a rough guide to which element causes the anisotropy.", "Orbital moments are means over a site's atoms, projected on orthogonalised (Löwdin) atomic orbitals, in second variation, and positive where parallel to the atom's spin.", "The anisotropy field 2|K|/M would be 0.83 T, but no field, magnetic hardness or energy product is given as a value, since K's sign isn't settled.", "The dipolar part is summed over the spin density of the run without spin–orbit coupling. It leaves out each atom's field on itself, taking an atom to be all the points that lie nearest to it.", "In its projected form, r²SCAN sees the spin density only along the direction that is being tested, so a tilt of the spins away from that direction has no exchange field.", "The finest k-mesh has 9,464 points. The directions' energies are summed on it by tetrahedra, which have no smearing but converge more slowly with the k-mesh. The density, the spin and orbital moments and the elements' shares have a Gaussian smearing of 0.1 eV. The PAW data and the cutoff, of 561 eV, are the defaults of the DFT code.", "The remaining notes are on the crystal's structure and ground state.", "The magnetic order is undecided, since the lowest states are too close to rank with confidence. DFT often gives a metal weak moments that the real one lacks, so this one's may not be real."]}, "run_times": {"this_property": ["r²SCAN single point (4 atoms, 1,183 k-points, spin-polarised): 11 s on 4 vCPUs (Intel Xeon).", "NumPy and SciPy, dipolar sum over the spin density: 2 s on 4 vCPUs (Intel Xeon).", "r²SCAN single point with force-theorem magnetic anisotropy, continued from the converged state (4 atoms, 1,183 k-points, 9,464-point k-mesh for the non-self-consistent bands, spin-polarised): 62 s on 4 vCPUs (Intel Xeon).", "Together these used 5.0 vCPU-minutes."]}}